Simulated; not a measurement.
{"formula": "BaSc2Te4", "space_group": "Pnma", "property": "point defect", "of": {"defect": "interstitial Ba"}, "method": {"name": "HSE06 supercell at one k-point, with the atoms held where r²SCAN+rVV10 left them after a search in PBEsol, and corrected for its size", "program": "VASP 6.6.1, with our DFT code for the band gap and the permittivities, and pydefect 0.10.1 for the correction"}, "notes": ["Charges from +2 to 0 were calculated, in a supercell of 84 atoms whose images lie 12.9 Å apart. There, at one mean-value k-point, away from Γ, VASP relaxed six defect structures with PBEsol, and then, with r²SCAN+rVV10, the best at each charge that the defect held. A relaxation stops, often at its first step in the second functional, once it is predicted to gain under 4 meV more in the first or 8 meV in the second, and that gain is counted. One that runs out of steps may have up to 50 meV left. The size correction (after Kumagai and Oba) uses a static permittivity of 16 to 20 by axis.", "Only its likeliest places were calculated, so a lower one may have been missed. Only the nearest neighbours are listed, so longer bonds may be left out.", "A shallow level's depth isn't the hybrid's own, since the model takes its mass and permittivity from the study in r²SCAN.", "The remaining notes are on the crystal's structure and ground state.", "Without spin–orbit coupling, a narrow gap in r²SCAN+rVV10 of a compound of Sb, Te, Hg or Tl can be too wide as well as too narrow.", "With spin–orbit coupling a gap in r²SCAN+rVV10 is usually too narrow, so it needn't be nearer the real one than the gap without."], "caution": "Some of these results are doubtful; see the notes after them.", "structure": {"cell": {"a": 13.349, "b": 4.284, "c": 15.595}, "sites": [["Ba", "4c", 0.2374, 0.25, 0.1718], ["Sc", "4c", 0.0561, 0.25, 0.3904], ["Sc", "4c", 0.0804, 0.25, 0.9035], ["Te", "4c", 0.0882, 0.25, 0.5738], ["Te", "4c", 0.297, 0.25, 0.8502], ["Te", "4c", 0.3781, 0.25, 0.5264], ["Te", "4c", 0.4716, 0.25, 0.2845]], "relaxed_in": "r²SCAN+rVV10", "starting_structure": "a calculated one from the Materials Project"}, "values": {"host_band_gap_eV": 1.04, "stable_charges": [2, 1, 0], "further_charges_may_be_stable": true, "transition_levels": [{"charges": "+2/+1", "above_valence_band_eV": 0.95, "below_conduction_band_eV": 0.09, "kind": "shallow donor"}, {"charges": "+1/0", "above_valence_band_eV": 1.02, "below_conduction_band_eV": 0.02, "kind": "shallow donor"}]}, "ground_state": {"method": "r²SCAN+rVV10", "program": "our DFT code", "energy_above_hull_meV_per_atom": 0, "magnetic_order": "none"}, "notes_on_the_results": {"notes": ["VASP then ran HSE06 on two of the defect's structures and on the perfect cell, with the atoms held. Those are the states that were stable in r²SCAN or might become so, and the hybrid hasn't tested any other charge. The valence-band top is the perfect cell's highest level, moved by r²SCAN's step from its k-point to the true top, and the gap of 1.0 eV is HSE06's by our DFT code. These values leave out spin–orbit coupling, which narrows the ground state's gap by 0.22 eV.", "As the Fermi level rises through the gap, the defect's charge goes from +2 to +1, then 0. (+2/+1) is shallow: no deeper state of its electron was found, and a hydrogen-like model with a calculated band mass of 0.5 free-electron masses binds it by roughly 0.085 eV. (+1/0) is shallow: no deeper state of its electron was found, and a hydrogen-like model with a calculated band mass of 0.5 free-electron masses binds it by roughly 0.021 eV. No negative state was found to be stable in the gap.", "Counting from the valence-band top, the study from r²SCAN+rVV10's energies, in the same gap, has (+2/+1) shallow, about 0.085 eV from the conduction-band bottom by a hydrogen-like model; (+1/0) shallow, about 0.021 eV from the conduction-band bottom by a hydrogen-like model.", "At a charge of +2, it has 5 Te at 2.99 to 3.25 Å, 1 Ba at 3.31 Å and 1 Sc at 3.59 Å.", "No run was made at a negative charge, since the search stops where PBEsol shows no level of the defect's own for more electrons, so such a state isn't ruled out.", "The remaining notes are on the crystal's structure and ground state.", "The ground state's band edges weren't searched for again with spin–orbit coupling, so its gap with that may be too wide."], "on_the_method": {"known_error": "This sort of defect wasn't checked systematically, but donors' levels deeper than 0.1 eV were 0.3 eV from measured ones on average, and anion vacancies' 0.5 eV."}}, "run_times": {"this_property": ["Our DFT code, r²SCAN single point, 2 runs (28 atoms): 23 s (12 k-points) and 91 s (60 k-points) on 4 vCPUs (Intel Xeon).", "Our DFT code, r²SCAN single point with band energies (28 atoms, 24 k-points, bands at 63 k-points): 4 s on one H100 GPU.", "Our DFT code, r²SCAN single point with band energies (28 atoms, 24 k-points, bands at 4 k-points): 67 s on 4 vCPUs (Intel Xeon Platinum 8375C).", "Our DFT code, HSE06 single point with band energies (28 atoms, 10 k-points, bands at 1 k-point): 4.8 min on 32 vCPUs (AMD EPYC).", "Our DFT code, r²SCAN single point with band energies (28 atoms, 24 k-points, bands at 4 k-points): 16 s on 16 vCPUs (AMD EPYC).", "Our DFT code, r²SCAN DFPT Γ-point phonons, permittivity and Born charges with their ground state (28 atoms, 60 k-points, further k-points of its own for the field's response): 9.6 min on 16 vCPUs (AMD EPYC).", "pydefect, finite-size charge corrections, 7 runs: 2 to 3 s each on 4 vCPUs, summing to 15 s.", "Its runs, timed or not, include those on the perfect crystal, and the semilocal search for the defect's structures."]}}